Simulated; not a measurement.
{"material": "amorphous Si₇₆Mg₂₄ oxide", "nominal_atomic_percent": {"Mg": 8.7, "O": 63.77, "Si": 27.54}, "how_its_cells_were_made": "The learned potential PET-MAD-S 1.6 cooled 6 melts of about 101 atoms (starting temperature 4000 to 4500 K) at 88 to 99 K/ps, with its pressure corrected to DFT's, to 45% of their starting temperature, and then to 300 K in a few ps. VASP, in r²SCAN+rVV10 without spin, then relaxed each glass's atoms and volume at 0 K. Springs kept the hot anions from pairing. So fast a quench leaves more disorder than a real glass has, and the composition may really crystallise or unmix.", "cell": "Number 5 of 6. One cell's values scatter about the glass's.", "atoms_in_the_cell": {"Mg": 9, "O": 63, "Si": 27}, "structure": {"method": "A learned potential's quench, last relaxed in r²SCAN+rVV10 by our DFT code.", "cubic_cell_side_angstrom": 11.192, "positions_angstrom": {"Mg": [[4.83, 7.44, 9.55], [5.52, 2.05, 0.54], [7.75, 9.09, 9.02], [5.67, 0.65, 4.33], [7.33, 0.46, 10.3], [4.0, 7.47, 6.53], [0.32, 1.73, 1.1], [7.13, 8.95, 5.35], [3.37, 2.67, 2.64]], "O": [[8.48, 10.63, 2.34], [10.71, 7.3, 5.24], [5.92, 10.24, 3.06], [3.86, 8.55, 2.61], [4.79, 8.79, 7.99], [8.24, 3.44, 8.41], [7.99, 2.81, 3.53], [3.83, 10.75, 4.16], [4.13, 6.08, 8.29], [1.25, 3.05, 5.39], [6.81, 7.64, 9.93], [2.05, 4.74, 0.17], [0.15, 7.34, 7.78], [3.79, 11.06, 8.95], [1.27, 0.16, 4.73], [1.96, 9.17, 8.64], [4.28, 7.36, 0.22], [10.33, 9.18, 3.59], [6.57, 6.3, 1.09], [0.01, 0.28, 10.7], [0.42, 5.22, 6.34], [10.36, 2.01, 8.94], [7.8, 9.63, 7.15], [6.49, 2.17, 10.01], [5.67, 3.91, 8.12], [3.64, 2.68, 0.67], [1.53, 7.03, 10.03], [6.27, 10.31, 9.52], [10.08, 3.05, 6.6], [8.75, 4.93, 1.18], [6.53, 3.6, 1.41], [10.37, 9.45, 0.94], [8.82, 10.43, 10.14], [7.26, 11.19, 5.17], [6.98, 4.7, 10.29], [10.84, 8.94, 9.67], [11.13, 0.12, 2.38], [3.45, 3.99, 4.17], [1.35, 2.35, 10.52], [6.55, 0.44, 0.91], [11.0, 5.97, 0.45], [10.1, 2.72, 1.85], [3.42, 3.68, 9.38], [5.38, 2.1, 3.05], [8.21, 7.81, 4.38], [1.34, 0.6, 8.41], [5.19, 8.72, 5.06], [1.57, 1.92, 2.73], [3.36, 3.9, 6.86], [4.15, 5.96, 2.62], [5.78, 0.15, 7.23], [6.01, 4.55, 3.81], [3.42, 1.69, 5.34], [9.98, 6.73, 2.74], [2.12, 7.36, 6.05], [10.34, 1.65, 4.22], [2.03, 7.01, 1.48], [8.8, 7.39, 0.4], [8.39, 1.05, 7.44], [2.81, 10.56, 6.61], [10.24, 4.14, 4.23], [4.63, 6.08, 5.38], [6.82, 8.96, 1.06]], "Si": [[4.66, 9.36, 3.72], [9.74, 7.7, 4.04], [2.78, 0.18, 5.25], [11.05, 3.91, 5.62], [4.58, 5.31, 4.05], [2.45, 10.62, 8.18], [10.02, 10.11, 2.36], [0.52, 1.04, 3.62], [6.82, 3.52, 9.18], [7.18, 7.59, 0.29], [6.53, 3.26, 3.03], [9.27, 2.38, 7.78], [7.37, 11.15, 6.76], [2.68, 3.4, 10.75], [0.66, 6.85, 6.28], [3.66, 7.21, 1.66], [6.97, 10.36, 1.8], [9.66, 6.29, 1.25], [1.38, 6.22, 0.24], [9.63, 2.88, 3.35], [10.28, 10.05, 10.65], [7.23, 4.89, 0.67], [5.16, 10.32, 8.39], [4.15, 4.5, 8.14], [2.85, 3.24, 5.52], [0.49, 1.33, 9.53], [0.84, 8.06, 9.01]]}}, "density": {"method": "The volume that VASP's r²SCAN+rVV10 gave after the learned potential's quench.", "known_error": "It was 4% from the measured density (root mean square) in 45 oxide glasses and dense films.", "g_per_cm3": 2.35}, "thermal_conductivity": {"method": "Calculated by the harmonic theory of Allen and Feldman, in r²SCAN+rVV10 without spin, by our plane-wave PAW DFT code. That relaxed the cell's atoms again at its volume, to 0.003 eV/Å, and found its force constants by perturbation theory, at 500 eV and Γ. They were interpolated to 4×4×4 wavevectors, with the long-ranged forces of the Born charges. A mode's diffusivity sums its couplings to the others by the heat flux, and we gave that sum's delta function a Gaussian's standard deviation of 1.5 meV, which is four spacings of the lower half of the modes. The modes have Bose–Einstein statistics, and the structure is frozen at every temperature. Anharmonicity, the long free paths of sound waves, any electrons' heat and a film's interfaces are left out.", "known_error": "It usually reads low, and it failed its check on films. For about 55 bulk oxide glasses at room temperature, it gave a median 0.8 of the measured value, and 0.65 to 1.1 for eight in ten. About a quarter of those were measured as diffusivities, which we multiplied by our own heat capacities. For 19 oxide and nitride films the median was 0.8 too, but that range was 0.5 to 1.6, and it predicted the changes between one laboratory's films no better than assuming none. In–Zn and In–Ga–Zn oxides read 0.45 to 0.75, and no oxide of Hf or Zr could be checked. Other temperatures are nearly unchecked, and the cold values can be much lower still, as Si₃N₄'s was at 100 K.", "at_300_k_w_per_m_k": 1.05, "along_x_y_and_z_at_300_k_w_per_m_k": [1.08, 1.02, 1.04], "by_temperature_w_per_m_k": {"100 K": 0.519, "150 K": 0.731, "200 K": 0.876, "250 K": 0.977, "300 K": 1.05, "400 K": 1.15, "500 K": 1.21, "600 K": 1.25}}, "dielectric_response": {"method": "Perturbation theory in r²SCAN+rVV10 by our DFT code, on a shifted 2×2×2 mesh, with the ions' part from the harmonic modes at Γ. One soft mode can dominate that part in a cell.", "known_error": "These weren't themselves checked against measurements. In 356 oxide cells both constants were a median 2% above those of a method in VASP, whose static constant erred by about 25% against measured oxides. That one was 1.6 to 1.8 times too high for five of nine films with much La or Zr, and only 0.4 to 0.6 of the four highest measured constants, those of Nb₂O₅, SrTa₂O₆, LaLuO₃ and a bismuth borate.", "electronic_dielectric_constant": 2.26, "static_dielectric_constant": 4.79, "mean_born_charges_e": {"Mg": 1.97, "O": -1.65, "Si": 3.2}}, "run_times": ["r²SCAN+rVV10 relaxation, perturbation theory with a field and Allen–Feldman sums in our DFT code (99 atoms): 377 s on 16 vCPUs (AMD EPYC)."]}